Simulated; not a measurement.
{"formula": "YAu3", "space_group": "Pmmn", "property": "plasma frequency and Fermi velocity", "method": {"name": "r²SCAN", "program": "The DFT code and BoltzTraP2 26.3.1", "known_error": "In our tests on 28 metals, its plasma frequencies missed the measured ones by 13% in the median and were mostly too high, most of all in the magnets Fe and FeSn, at 1.7 and 2.6 times the measured."}, "notes": ["BoltzTraP2 interpolated the bands from 576 irreducible k-points. The sums over the Fermi surface are at 300 K, without spin–orbit coupling. The plasma frequency is Drude's, unscreened. All electrons are taken to have one mean free path λ, which isn't calculated. Correlations that make electrons heavier are left out."], "caution": "The crystal's structure or ground state is in some doubt; see the notes after the results.", "values": {"plasma_frequency_eV": 4.58, "rms_fermi_velocity_1e5_m_per_s": 6.94, "resistivity_times_mean_free_path_1e-16_ohm_m2": 17.7, "lowest_plasma_frequency_eV": 4.23, "highest_plasma_frequency_eV": 4.83, "resistivity_times_mean_free_path_along_best_axis_1e-16_ohm_m2": 15.5, "resistivity_times_mean_free_path_along_worst_axis_1e-16_ohm_m2": 21.1}, "structure": {"origin_choice": 2, "cell": {"a": 5.027, "b": 6.168, "c": 5.114}, "sites": [["Y", "2a", 0.25, 0.25, 0.1551], ["Au", "2b", 0.25, 0.75, 0.1678], ["Au", "4e", 0.25, 0.5078, 0.6606]], "relaxed_in": "r²SCAN", "starting_structure": "a calculated one from the Materials Project"}, "ground_state": {"method": "r²SCAN", "program": "dft", "energy_above_hull_meV_per_atom": 0, "magnetic_order": "none"}, "notes_on_the_results": {"notes": ["The plasma frequency is 4.83 eV along b, 4.65 along a and 4.23 along c, with a root mean square of 4.58.", "The resistivity times λ is 15.5 × 10⁻¹⁶ Ω m² along b, 17.3 along a and 21.1 along c, with a harmonic mean of 17.7.", "The remaining notes are on the crystal's structure and ground state.", "Learned potentials relaxed some other structures of this formula and put them higher, and DFT didn't calculate them, so one may still be lower."]}, "run_times": {"this_property": ["r²SCAN single point with band energies (8 atoms, 300 k-points, bands at 96 k-points): 14 s on 4 vCPUs (AMD EPYC).", "r²SCAN single point with band energies, 4 runs (8 atoms, 300 k-points): from 13 s (bands at 320 k-points) to 19 s (bands at 576 k-points) on 16 vCPUs, summing to 61 s.", "BoltzTraP2, band interpolation and Boltzmann transport, 3 runs (8 atoms): from 6 s (4 bands, 96 irreducible k-points) to 13 s (5 bands, 576 irreducible k-points) on 4 vCPUs (AMD EPYC), summing to 25 s.", "Together these used 19 vCPU-minutes."]}}